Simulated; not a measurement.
{"formula": "Ba3ScRhO6", "space_group": "R-3c", "property": "dielectric response", "method": {"name": "r²SCAN perturbation theory, at 0 K", "program": "dft", "known_error": "In our tests against measurements, in r²SCAN, electronic permittivities under 5, in transition metals' compounds, were typically 10% off (4 crystals), and static ones under 20 were 4% off (85, mostly measured at room temperature)."}, "notes": ["The indices and the reflectance, at normal incidence, hold well below the gap and above the vibrations, and the polarisability is by Clausius and Mossotti's relation. A single permittivity is a mean over directions, and the single index and the reflectance follow from the mean electronic permittivity. The principal indices are listed lowest first, and the birefringence is their spread.", "Tensors have x along a and y in the plane of a and b, and a Born tensor is that of the atom at its site's listed position, with a row for each direction of the field.", "The listed frequencies are harmonic, at Γ and transverse, with each degenerate set given once. Stability away from Γ wasn't calculated.", "The remaining notes are on the crystal's structure and ground state.", "In our tests on compounds of Rh, Ir, Pd, Pt or Au with oxygen or a halogen, the gap in r²SCAN was typically 30 to 50% narrower than HSE06's, which may itself be too wide."], "values": {"static_permittivity": 15.1, "electronic_permittivity": 4.85, "ionic_permittivity": 10.2, "refractive_index": 2.2, "principal_refractive_indices": [2.138, 2.138, 2.326], "birefringence": 0.188, "reflectance_below_the_gap": 0.141, "electronic_polarisability_Å3_per_formula_unit": 22.7, "static_permittivity_tensor": [[13.7, 0, 0], [0, 13.7, 0], [0, 0, 17.8]], "electronic_permittivity_tensor": [[4.57, 0, 0], [0, 4.57, 0], [0, 0, 5.41]], "born_charges_e": [{"site": "Ba", "mean": 2.92, "tensor": [[3.07, 0, 0], [0, 3.22, 0.37], [0, 0.29, 2.45]]}, {"site": "Sc", "mean": 3.44, "tensor": [[2.1, 0, 0], [0, 2.1, 0], [0, 0, 6.12]]}, {"site": "Rh", "mean": 1.39, "tensor": [[1.06, 0.01, 0], [-0.01, 1.06, 0], [0, 0, 2.06]]}, {"site": "O", "mean": -2.26, "tensor": [[-1.8, 0.45, -0.14], [0.36, -2.4, 0.29], [-0.23, 0.43, -2.59]]}], "infrared_active_frequencies_cm-1": [90, 95, 113, 128, 153, 158, 258, 262, 293, 314, 363, 367, 387, 393, 462, 472, 517], "permittivity_that_each_adds": [0.02, 0.0, 1.16, 0.0, 3.06, 1.66, 0.04, 0.02, 1.77, 0.05, 0.06, 0.0, 1.0, 0.4, 0.15, 0.14, 0.7], "other_optical_frequencies_cm-1": [85, 88, 93, 115, 122, 137, 140, 204, 204, 205, 225, 256, 261, 270, 337, 356, 369, 394, 473, 492, 499, 516, 532, 549, 577], "highest_polar_longitudinal_frequency_cm-1": 597}, "structure": {"cell": {"a": 10.203, "c": 11.256}, "sites": [["Ba", "18e", 0.3681, 0, 0.25], ["Sc", "6a", 0, 0, 0.25], ["Rh", "6b", 0, 0, 0], ["O", "36f", 0.0186, 0.1636, 0.3798]], "relaxed_in": "r²SCAN", "starting_structure": "a guess, made by putting other elements into another crystal's structure, and relaxing or resizing it with learned potentials"}, "ground_state": {"method": "r²SCAN", "program": "dft", "energy_above_hull_meV_per_atom": 0, "magnetic_order": "none"}, "notes_on_the_results": {"notes": ["Of the 10.2 that the ions add to the mean permittivity, 3.06 comes from the vibration at 153 cm⁻¹ (kinetic energy 49% Rh, 27% Ba and 23% O), 1.77 from that at 293 cm⁻¹ (69% Sc, 18% O and 12% Rh) and 1.66 from that at 158 cm⁻¹ (46% Rh, 30% Ba and 23% O). The lowest vibration that adds 0.1 or more is at 113 cm⁻¹ (38% Ba, 32% Rh, 17% O and 13% Sc), and adds 1.16. The polar vibrations' mean frequency, weighted by what each adds and taken over inverse squares, is 178 cm⁻¹.", "The lowest optical vibration's kinetic energy is 99% Ba, and the highest one's 100% O.", "The structure's symmetry forbids piezoelectricity."]}, "run_times": {"this_property": ["r²SCAN DFPT Γ-point phonons, permittivity and Born charges with their ground state (22 atoms, 54 k-points, further k-points of its own for the field's response): 53 s on 16 vCPUs (AMD EPYC)."]}}